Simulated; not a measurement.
{"formula": "Zr3InN", "space_group": "P4/mbm", "property": "optical response and colour of a metal", "method": {"name": "r²SCAN", "program": "dft", "known_error": "In our tests on 21 metals, its reflectance near 633 nm missed the measured one by 4 percentage points in the median, but by 19 to 28 in copper, TiN and AuAl₂, and in an earlier test by 38 in VN."}, "notes": ["The spectrum is that of independent particles, without local fields or spin–orbit coupling. The free electrons' damping isn't calculated, but taken as 0.1 eV. The transitions between bands are smeared by 0.1 eV, and their lifetimes, which would smooth peaks and dips, are left out.", "A reflectance is a flat surface's at normal incidence, and the colour is that of its mirror reflection in daylight. They and ε are means over polarisations. The film is free-standing and has that mean ε, and the sunlight is AM1.5G. The sphere is far smaller than the wavelength, and a value for a range is a mean over photon energy.", "The lowest plasmon is taken as the first energy at which ε₁ rises through zero with an ε₂ under 2, or under 5 if that zero is sharp. The strongest peak of energy loss can lie far higher. Over 8 eV ε₁ often grazes zero, so the plasmon can be many eV wide, and another zero could have counted. Its energy hasn't been tested against measurement."], "structure": {"cell": {"a": 6.199, "c": 4.781}, "sites": [["Zr", "2a", 0, 0, 0], ["Zr", "4h", 0.2066, 0.7066, 0.5], ["In", "2d", 0, 0.5, 0], ["N", "2b", 0, 0, 0.5]], "relaxed_in": "r²SCAN", "starting_structure": "a calculated one from the Alexandria database"}, "values": {"unscreened_plasma_energy_of_free_electrons_eV": 2.22, "least_unscreened_plasma_energy_over_polarisations_eV": 2.13, "polarisation_of_plasmon_and_onset": "along c", "lowest_plasmon_eV": 15.68, "interband_onset_eV": null, "reflectance_percent": {"450 nm": 49, "550 nm": 53, "633 nm": 51, "650 nm": 51}, "permittivity_at_633_nm": {"ε1": 6.2, "ε2": 21}, "interband_ε2": {"0.5 eV": 53, "0.75 eV": 32, "1 eV": 28, "1.25 eV": 24, "1.5 eV": 22, "2 eV": 22, "3 eV": 14, "5 eV": 7.0}, "colour_CIELAB": {"L*": 78, "a*": -1, "b*": 3, "C*": 3}, "sunlight_absorbed_by_an_opaque_piece_percent": 47, "daylight_through_a_10_nm_film_percent": 22, "width_of_hyperbolic_range_eV": 0.0, "absorption_of_a_small_sphere_in_water_um2_per_um3": {"400 to 700 nm": 14, "700 to 1350 nm": 5.4}, "mean_interband_ε2_from_800_to_2500_nm": 29}, "ground_state": {"method": "r²SCAN", "program": "dft", "energy_above_hull_meV_per_atom": 67, "magnetic_order": "none"}, "notes_on_the_results": {"notes": ["The free electrons' plasma energy is 2.22 eV (2.1 across c and 2.4 along c). The plasmon is given for light polarised along c, where the crystal conducts best. That polarisation's ε₁ first rises through zero at 0.99 eV, but with an ε₂ of 23 that is too damped to count as a plasmon. The lowest zero that is sharp, or has little loss, is the plasmon at 15.68 eV.", "Up to 8 eV, the mean ε₂ of the transitions between bands has a local peak of 8.6 at 6.0 eV. For light polarised along c, the ε₂ of the transitions between bands is already over 1 at 0.3 eV, the lowest energy that is looked at, so no onset is given. A clear window, in which it stays under 1 just above the plasmon, is looked for only where the plasmon lies under 5 eV.", "At 633 nm, depending on the polarisation, it reflects 53% across c and 47% along c, a contrast of 6 points.", "The absorption of a small sphere of it in water has no strong, clear peak between 0.5 and 5 eV, but rises to 64 μm² per μm³ by 5 eV. The sphere's plasmon needs ε₁ near −3.5 and a small ε₂.", "From 4.93 eV to 5.60 eV, ε₁ is negative for one polarisation and positive for another, and that is the widest of several such stretches. But to count as hyperbolic it has to be larger in size than ε₂ in both, and no such range is 0.05 eV wide. Within that stretch it comes nearest at 5.04 eV, where ε is −0.94 + 7.1i across c and 0.97 + 7.3i along c.", "The remaining notes are on the crystal's structure and ground state.", "The crystal lies 67 meV per atom above another structure of this formula, one built by analogy with a form of Zr₃AlN, in space group Cmcm."]}, "run_times": {"this_property": ["r²SCAN single point with independent-particle optics (10 atoms, 300 k-points, 84 empty bands): 27 min on 4 vCPUs (AMD EPYC)."]}}